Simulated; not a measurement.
{"formula": "LaZnGa6", "space_group": "P4/mmm", "property": "relaxed structure and formation energy", "method": {"name": "r²SCAN", "program": "dft", "known_error": "On alloys and other crystals with few anions or none in our tests, it missed measured formation enthalpies by 0.05 eV per atom and volumes by 1.5% on average. Its competing phases and elements may have used one too. Put on one zero, their energies agreed within 0.13 meV per atom in nine of ten, but about one magnetic run in fifty ended in another state."}, "notes": ["A learned potential took the relaxation's first steps, and DFT finished it. No distortion of lower symmetry was looked for, except any that an order of spins or orbitals brings, so the crystal may be unstable against one.", "The hull is built from a list of measured and predicted phases of these elements, in the same method. Most of those were relaxed by a learned potential and then loosely by DFT, which in a few left the potential's cell as it was.", "The states at the Fermi level are averaged over about 0.1 eV.", "A label such as Ga1 counts that element's sites, in the structure's order.", "The formation energy is relative to double hcp La, hcp Zn and α-Ga.", "Our list of phases has no other structure of this formula, so none was compared."], "values": {"formation_energy_eV_per_atom": -0.372, "energy_above_hull_meV_per_atom": 0, "cohesive_energy_eV_per_atom": 3.18, "band_gap_eV": 0.0, "states_at_fermi_level_per_eV_per_atom": 0.29, "unenhanced_sommerfeld_coefficient_mJ_per_K2_per_mol_of_atoms": 0.69, "density_g_per_cm3": 6.65, "volume_Å3_per_atom": 19.44, "magnetic_order": "none", "dimensions_of_bonding": 3, "is_polar": false, "nearest_neighbours_Å": {"Ga–Ga": 2.44, "Zn–Ga": 2.62, "La–Ga": 3.35}, "neighbours": {"La": "16 Ga (8 at 3.35 and 8 at 3.45 Å)", "Zn": "8 Ga at 2.62 Å [cube]", "Ga1": "5 Ga (1 at 2.44 and 4 at 2.59 Å) and 4 La at 3.45 Å", "Ga2": "7 Ga (3 at 2.59 and 4 at 3.22 Å), 2 Zn at 2.62 Å and 2 La at 3.35 Å"}, "shortest_distances_of_other_pairs_Å": {"La–Zn": 3.75}, "lowest_mixture_of_other_formulas": [{"formula": "LaGa6", "space_group": "C2/m", "share_of_atoms": 0.808, "formation_energy_eV_per_atom": -0.419, "structure_is_from": "our own calculations"}, {"formula": "LaZn13", "space_group": "Fm-3c", "share_of_atoms": 0.135, "formation_energy_eV_per_atom": -0.249, "structure_is_from": "the Materials Project"}, {"formula": "Ga", "share_of_atoms": 0.058}], "energy_above_that_mixture_meV_per_atom": 0}, "structure": {"cell": {"a": 4.556, "c": 7.491}, "sites": [["La", "1a", 0, 0, 0], ["Zn", "1b", 0, 0, 0.5], ["Ga", "2h", 0.5, 0.5, 0.1631], ["Ga", "4i", 0, 0.5, 0.3271]], "relaxed_in": "r²SCAN", "before_relaxation": {"source": "a calculated one from the Alexandria database", "space_group": "P4/mmm", "cell": {"a": 4.603, "c": 7.556}, "sites": [["La", "1a", 0, 0, 0], ["Zn", "1b", 0, 0, 0.5], ["Ga", "2h", 0.5, 0.5, 0.163], ["Ga", "4i", 0, 0.5, 0.3257]]}}, "notes_on_the_results": {"notes": ["The relaxed crystal is itself among the listed phases, one from Alexandria.", "No moments survive from a start with parallel spins."]}, "run_times": {"relaxation_and_ground_state": ["The learned potential PET-MAD, first guess at the structure, which DFT may not use (8 atoms): 13 s on 4 vCPUs (AMD EPYC).", "r²SCAN single point, 4 runs (8 atoms): from 7 s (192 k-points, light settings) to 12 s (576 k-points) on 4 vCPUs (AMD EPYC), summing to 39 s.", "r²SCAN relaxation (8 atoms, 256 k-points, 5 steps): 16 s on 4 vCPUs (AMD EPYC).", "r²SCAN single point with band energies (8 atoms, 294 k-points, bands at 157 k-points): 17 s on 4 vCPUs (AMD EPYC).", "Together these used 5.7 vCPU-minutes."]}}